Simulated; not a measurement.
{"material": "amorphous Zn₀.₆La₀.₄O₁.₂ on Si", "family": "amorphous insulators on silicon, germanium and other cubic channels", "design": {"channel": "Si", "host": "Zn", "guest": "La", "share": 0.4, "nitrogen": 0}, "what": "band alignment of amorphous Zn₀.₆La₀.₄O₁.₂ and Si(001), as the mean of 10 stacks", "method": "A stack is periodic, with two abrupt interfaces on Si(001), and has no native oxide, interlayer, hydrogen or fixed charge. The insulator has just enough extra anions to take the electrons of the faces' cut bonds. The insulator was melted and quenched between the faces by the learned potential PET-MAD, with every mass set to 25 u, under restraints that keep the channel whole, its back bonds free of anions, the anions apart and the film unpolarised. Then r²SCAN relaxed it for up to about eight steps at one k-point, with the channel's inner planes held, and lined up the two sides by the potentials at their atoms. The insulator's edges are medians over 6 cells of the glass alone, which PET-MAD quenched and r²SCAN relaxed. They are from PBE0 with 1/ε∞ of exact exchange, in one snapshot of PET-MAD's zero-point and 300 K vibrations. The channel's edges are HSE06's at r²SCAN's lattice, with the valence edge raised as spin–orbit coupling raises r²SCAN's. The code is our DFT code, but for the channel's lattice and spin–orbit shift and the glass's ε∞, which are VASP's. The optical permittivity is from r²SCAN in VASP.", "check_against_measurements": {"summary": "This method failed its check, against internal photoemission from one group on 12 channels and photoemission from seven groups on silicon. Between channels, a change in the insulator's conduction edge over the channel's valence edge was 0.68 eV off (root mean square), where 0.5 was allowed and predicting no change gives 0.70. A change of insulator was 0.69 eV off for electrons, against 0.64, and 0.87 for holes, against 0.92. Without silica, both were about twice as far off as predicting no change. Against internal photoemission, the conduction edges of insulators other than silica lay 0.5 eV too low on silicon, on average, and 0.5 eV too high on germanium. Barriers for holes were 0.7 eV too high on average, and Al₂O₃'s and HfO₂'s on silicon 0.9 to 2.3 eV too high. Nine of the alloy channels weren't compared, SiGe among them. The channel's gap, which the barrier for electrons subtracts, is unchecked, as are the density, the permittivity and the bonds.", "properties": {}}, "caveats": ["The potential feels no long-range field, and it sets where the ions near the interface end up, and so the interface's dipole. Melting eight pairs again in r²SCAN moved their mean barriers by up to 0.7 eV, and the standard errors leave that out.", "A stack has a gap if r²SCAN gives it over 0.3 eV at its one k-point. The others are averaged in, and the mean is unsound if they are the majority.", "By our own rule, a cell is partly crystallised if its cations' strongest Bragg peak is over half a perfect crystal's. Glassy ones have 0.15 to 0.4 of it, and some lie between.", "The hybrid's gaps of these glasses can miss those of real films by about 2 eV either way. Silica's is 9.9 eV against a measured 8.9 (Afanas'ev and Stesmans, 2000)."], "percent_of_stacks_with_a_gap": 70.0, "channel_gap_ev": 1.117, "values": {"electron_barrier_ev": 0.856, "hole_barrier_ev": 2.334, "insulator_gap_ev": 4.307, "density_g_cm3": 5.802, "optical_permittivity": 4.058}, "standard_errors_of_sampling": {"electron_barrier_ev": 0.084, "hole_barrier_ev": 0.092, "insulator_gap_ev": 0.047, "density_g_cm3": 0.041, "optical_permittivity": 0.022}, "standard_deviation_between_stacks_ev": 0.265, "with_the_glass_edges_from": {"r2scan": {"electron_barrier_ev": 0.278, "hole_barrier_ev": 1.272}, "hse06": {"electron_barrier_ev": 0.589, "hole_barrier_ev": 2.041}, "dielectric_dependent_pbe0_at_rest": {"electron_barrier_ev": 0.914, "hole_barrier_ev": 2.432}}, "partly_crystallised_but_counted_with_the_rest": {"stacks": "0 of 10", "cells_of_the_glass": "0 of 6"}, "definitions": "The barrier for holes is the channel's valence edge less the insulator's, and that for electrons is the insulator's conduction edge less the channel's. By our own rule, the glass's valence edge passes over one filled level for every 20 anions, which in oxides usually puts it 0.2 to 0.7 eV under the highest, and with nitrogen can put it further. Its conduction edge passes over up to as many empty levels that are spread over fewer than ten atoms.", "run_times": ["r²SCAN and HSE06 on the channel's crystal in our DFT code (8 atoms): 26 s on 16 vCPUs (Intel Xeon).", "melt, quench and vibrations of the glass with PET-MAD, 6 runs (110 atoms): 970 to 1,112 s each on 4 vCPUs (Intel Xeon).", "r²SCAN relaxation of the glass in our DFT code, 6 runs (110 atoms): 171 to 630 s each on 16 vCPUs (AMD EPYC, Intel Xeon).", "levels of the glass in our DFT code, once with HSE06 and twice with dielectric-dependent PBE0, 6 runs (110 atoms): 381 to 832 s each on 16 vCPUs (AMD EPYC).", "melt and quench of the insulator on the channel with PET-MAD, 10 runs (225 atoms): 616 to 3,151 s each on 16 vCPUs (AMD EPYC, Intel Xeon).", "r²SCAN relaxation of the stack in our DFT code, 10 runs (225 atoms): 190 to 814 s each on 16 vCPUs (AMD EPYC, Intel Xeon)."]}